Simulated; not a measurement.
{"formula": "C7H13Cl2Mo2NO6", "space_group": "P-1", "property": "electric field gradients and quadrupole couplings", "method": {"name": "r²SCAN+rVV10", "program": "dft", "known_error": "In our tests on 74 crystals, 83 quadrupole couplings of various elements lay typically 10% from the measured ones, and within 25% four times in five, though small ones can be far off."}, "notes": ["The gradients are for atoms at rest. Vzz is the tensor's principal value of largest size. A coupling is the size of eQVzz/h, for the isotope's tabulated quadrupole moment Q (Stone, IAEA, INDC(NDS)-0833, 2021). A site's number counts its element's sites in the structure's order.", "Our tests had no ²H, and no ¹⁴N in a molecule. Where water or a CH₃, NH₃ or NH₄ group turns, a measured coupling is an average, and can be far smaller.", "The remaining notes are on the crystal's structure and ground state.", "In a crystal of molecules, the gap in r²SCAN+rVV10 was typically 35 to 45% narrower than by G₀W₀ in our tests."], "caution": "Some of these results are doubtful; see the notes after them.", "structure": {"cell": {"a": 8.961, "b": 9.145, "c": 9.57, "alpha": 109.35, "beta": 111.19, "gamma": 97.86}, "sites": [["N", "2i", 0.1176, 0.368, 0.3565], ["H", "2i", 0.0398, 0.5388, 0.7833], ["H", "2i", 0.0396, 0.3509, 0.4109], ["H", "2i", 0.1172, 0.1062, 0.9804], ["H", "2i", 0.132, 0.9047, 0.9265], ["H", "2i", 0.157, 0.5156, 0.0933], ["H", "2i", 0.274, 0.2703, 0.4921], ["H", "2i", 0.3114, 0.067, 0.9974], ["H", "2i", 0.309, 0.7669, 0.0709], ["H", "2i", 0.3489, 0.9613, 0.2253], ["H", "2i", 0.4227, 0.4395, 0.1783], ["H", "2i", 0.4047, 0.1825, 0.8362], ["H", "2i", 0.4096, 0.8072, 0.2857], ["H", "2i", 0.4817, 0.3101, 0.3764], ["Mo", "2i", 0.0148, 0.1575, 0.6656], ["Mo", "2i", 0.2378, 0.8828, 0.5971], ["C", "2i", 0.0783, 0.4337, 0.2467], ["C", "2i", 0.1754, 0.0216, 0.9252], ["C", "2i", 0.1877, 0.4618, 0.1811], ["C", "2i", 0.2578, 0.3236, 0.404], ["C", "2i", 0.3352, 0.419, 0.2287], ["C", "2i", 0.3694, 0.3471, 0.3396], ["C", "2i", 0.3949, 0.8568, 0.1941], ["O", "2i", 0.0295, 0.7111, 0.4592], ["O", "2i", 0.0589, 0.7856, 0.1926], ["O", "2i", 0.1307, 0.002, 0.7599], ["O", "2i", 0.1512, 0.0426, 0.5189], ["O", "2i", 0.3776, 0.84, 0.5219], ["O", "2i", 0.4466, 0.0883, 0.806], ["Cl", "2i", 0.2882, 0.3637, 0.8332], ["Cl", "2i", 0.2981, 0.7254, 0.759]], "relaxed_in": "r²SCAN+rVV10", "starting_structure": "a measured one from the Crystallography Open Database"}, "values": {"sites": {"N": {"Vzz_1e21_V_per_m2": 1.82, "asymmetry": 0.32, "isotope": "14N", "quadrupole_coupling_size_MHz": 0.899, "highest_NQR_line_MHz": 0.746}, "H1": {"Vzz_1e21_V_per_m2": 2.76, "asymmetry": 0.08, "isotope": "2H", "quadrupole_coupling_size_MHz": 0.191, "highest_NQR_line_MHz": 0.147}, "H2": {"Vzz_1e21_V_per_m2": 2.64, "asymmetry": 0.12, "isotope": "2H", "quadrupole_coupling_size_MHz": 0.182, "highest_NQR_line_MHz": 0.142}, "H3": {"Vzz_1e21_V_per_m2": 2.74, "asymmetry": 0.09, "isotope": "2H", "quadrupole_coupling_size_MHz": 0.189, "highest_NQR_line_MHz": 0.146}, "H4": {"Vzz_1e21_V_per_m2": 2.74, "asymmetry": 0.09, "isotope": "2H", "quadrupole_coupling_size_MHz": 0.19, "highest_NQR_line_MHz": 0.147}, "H5": {"Vzz_1e21_V_per_m2": 2.91, "asymmetry": 0.06, "isotope": "2H", "quadrupole_coupling_size_MHz": 0.201, "highest_NQR_line_MHz": 0.154}, "H6": {"Vzz_1e21_V_per_m2": 2.71, "asymmetry": 0.09, "isotope": "2H", "quadrupole_coupling_size_MHz": 0.187, "highest_NQR_line_MHz": 0.145}, "H7": {"Vzz_1e21_V_per_m2": 2.64, "asymmetry": 0.1, "isotope": "2H", "quadrupole_coupling_size_MHz": 0.183, "highest_NQR_line_MHz": 0.141}, "H8": {"Vzz_1e21_V_per_m2": 2.75, "asymmetry": 0.08, "isotope": "2H", "quadrupole_coupling_size_MHz": 0.19, "highest_NQR_line_MHz": 0.146}, "H9": {"Vzz_1e21_V_per_m2": 2.82, "asymmetry": 0.09, "isotope": "2H", "quadrupole_coupling_size_MHz": 0.195, "highest_NQR_line_MHz": 0.15}, "H10": {"Vzz_1e21_V_per_m2": 2.76, "asymmetry": 0.03, "isotope": "2H", "quadrupole_coupling_size_MHz": 0.191, "highest_NQR_line_MHz": 0.145}, "H11": {"Vzz_1e21_V_per_m2": 3.32, "asymmetry": 0.16, "isotope": "2H", "quadrupole_coupling_size_MHz": 0.23, "highest_NQR_line_MHz": 0.182}, "H12": {"Vzz_1e21_V_per_m2": 2.7, "asymmetry": 0.09, "isotope": "2H", "quadrupole_coupling_size_MHz": 0.186, "highest_NQR_line_MHz": 0.144}, "H13": {"Vzz_1e21_V_per_m2": 2.78, "asymmetry": 0.03, "isotope": "2H", "quadrupole_coupling_size_MHz": 0.192, "highest_NQR_line_MHz": 0.146}, "Mo1": {"Vzz_1e21_V_per_m2": 8.12, "asymmetry": 0.96, "isotope": "95Mo", "quadrupole_coupling_size_MHz": 4.32, "highest_NQR_line_MHz": 1.15}, "Mo2": {"Vzz_1e21_V_per_m2": 2.82, "asymmetry": 0.16, "isotope": "95Mo", "quadrupole_coupling_size_MHz": 1.5, "highest_NQR_line_MHz": 0.448}, "C1": {"Vzz_1e21_V_per_m2": -3.56, "asymmetry": 0.77}, "C2": {"Vzz_1e21_V_per_m2": 4.38, "asymmetry": 0.05}, "C3": {"Vzz_1e21_V_per_m2": 3.16, "asymmetry": 0.14}, "C4": {"Vzz_1e21_V_per_m2": -3.52, "asymmetry": 0.77}, "C5": {"Vzz_1e21_V_per_m2": 4.52, "asymmetry": 0.08}, "C6": {"Vzz_1e21_V_per_m2": 3.37, "asymmetry": 0.25}, "C7": {"Vzz_1e21_V_per_m2": 5.03, "asymmetry": 0.03}, "O1": {"Vzz_1e21_V_per_m2": 3.0, "asymmetry": 0.25, "isotope": "17O", "quadrupole_coupling_size_MHz": 1.86, "highest_NQR_line_MHz": 0.55}, "O2": {"Vzz_1e21_V_per_m2": -3.98, "asymmetry": 0.34, "isotope": "17O", "quadrupole_coupling_size_MHz": 2.46, "highest_NQR_line_MHz": 0.723}, "O3": {"Vzz_1e21_V_per_m2": 14.3, "asymmetry": 0.63, "isotope": "17O", "quadrupole_coupling_size_MHz": 8.83, "highest_NQR_line_MHz": 2.48}, "O4": {"Vzz_1e21_V_per_m2": 2.31, "asymmetry": 1.0, "isotope": "17O", "quadrupole_coupling_size_MHz": 1.43, "highest_NQR_line_MHz": 0.379}, "O5": {"Vzz_1e21_V_per_m2": -4.63, "asymmetry": 0.37, "isotope": "17O", "quadrupole_coupling_size_MHz": 2.86, "highest_NQR_line_MHz": 0.838}, "O6": {"Vzz_1e21_V_per_m2": -16.2, "asymmetry": 0.7, "isotope": "17O", "quadrupole_coupling_size_MHz": 10.0, "highest_NQR_line_MHz": 2.79}, "Cl1": {"Vzz_1e21_V_per_m2": 11.2, "asymmetry": 0.4, "Vzz_axis": "at 88° to the line to its nearest atom, an H", "isotope": "35Cl", "quadrupole_coupling_size_MHz": 22.1, "highest_NQR_line_MHz": 11.4}, "Cl2": {"Vzz_1e21_V_per_m2": 12.5, "asymmetry": 0.18, "Vzz_axis": "towards a neighbouring Mo", "isotope": "35Cl", "quadrupole_coupling_size_MHz": 24.8, "highest_NQR_line_MHz": 12.4}}}, "ground_state": {"method": "r²SCAN+rVV10", "program": "dft", "energy_above_hull_meV_per_atom": 160, "magnetic_order": "none"}, "notes_on_the_results": {"notes": ["By Löwdin's projections, Cl1's p orbital along the axis of Vzz holds 1.71 electrons, and the two across it 1.90 each on average; Cl2's p orbital along the axis of Vzz holds 1.69 electrons, and the two across it 1.92 each on average. These counts move charge from anions to cations, so they compare only between sites with like neighbours, and to about 0.03 electron. In our tests such counts followed large changes of a gradient, but not always those of about 10%.", "Where the asymmetry is near 1, Vzz's sign and axis say little."]}, "run_times": {"this_property": ["r²SCAN+rVV10 single point with electric field gradients (62 atoms, 64 k-points): 64 s on 16 vCPUs (Intel Xeon).", "r²SCAN+rVV10 single point (62 atoms, 64 k-points): 33 s on 16 vCPUs (AMD EPYC).", "Together these used 26 vCPU-minutes."]}}